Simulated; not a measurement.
{"material": "amorphous Si₈₀B₂₀ oxynitride with 40% N", "nominal_atomic_percent": {"B": 7.74, "N": 24.52, "O": 36.77, "Si": 30.97}, "how_its_cells_were_made": "The learned potential PET-MAD-S 1.6 cooled 6 melts of about 99 atoms (starting temperature 3900 to 4400 K) at 110 to 120 K/ps, with its pressure corrected to DFT's, to 45% of their starting temperature, and then to 300 K in a few ps. VASP, in r²SCAN+rVV10 without spin, then relaxed each glass's atoms and volume at 0 K. Springs kept the hot anions from pairing. So fast a quench leaves more disorder than a real glass has, and the composition may really crystallise or unmix.", "cell": "Number 3 of 6. One cell's values scatter about the glass's.", "atoms_in_the_cell": {"B": 8, "N": 24, "O": 36, "Si": 30}, "structure": {"method": "A learned potential's quench, last relaxed in r²SCAN+rVV10 by our DFT code.", "cubic_cell_side_angstrom": 10.333, "positions_angstrom": {"B": [[3.28, 3.51, 1.5], [5.0, 4.79, 8.7], [4.59, 2.23, 3.53], [4.21, 9.14, 6.81], [2.35, 9.4, 8.17], [7.38, 1.54, 1.06], [5.14, 4.24, 2.01], [6.07, 3.27, 10.31]], "N": [[2.48, 9.25, 3.74], [6.4, 4.32, 0.94], [4.38, 2.9, 2.28], [2.87, 9.62, 6.79], [5.51, 6.99, 1.06], [5.97, 5.91, 8.95], [3.24, 6.88, 9.93], [8.41, 4.78, 7.61], [0.12, 3.37, 6.25], [8.34, 9.69, 6.26], [9.15, 1.44, 4.54], [4.71, 8.51, 8.08], [5.39, 5.02, 3.37], [1.86, 3.2, 1.1], [0.37, 5.53, 4.69], [2.99, 4.74, 5.1], [6.92, 7.12, 6.55], [4.01, 5.42, 7.79], [5.19, 3.48, 9.14], [3.94, 4.72, 1.17], [0.77, 0.96, 0.06], [3.15, 6.73, 2.66], [7.97, 3.62, 4.45], [1.84, 8.64, 0.98]], "O": [[6.98, 10.13, 8.39], [9.04, 9.27, 3.64], [7.22, 1.78, 2.41], [6.71, 8.1, 4.11], [5.51, 9.59, 0.1], [5.08, 9.19, 5.78], [0.55, 9.96, 5.49], [4.79, 0.9, 8.34], [5.88, 4.64, 6.11], [0.26, 3.51, 9.04], [9.52, 8.98, 0.09], [2.68, 2.4, 9.06], [1.28, 3.18, 3.71], [0.55, 7.54, 3.0], [3.07, 0.54, 1.53], [1.76, 7.56, 5.71], [2.79, 10.09, 9.27], [9.4, 0.53, 8.49], [8.72, 7.78, 8.35], [7.36, 8.74, 1.77], [0.69, 5.67, 7.37], [5.48, 2.66, 4.48], [0.19, 5.08, 2.11], [0.32, 6.72, 10.01], [8.11, 6.56, 0.23], [6.47, 1.98, 0.14], [4.56, 6.83, 5.11], [3.91, 2.92, 6.87], [4.86, 9.27, 2.54], [8.02, 2.01, 6.89], [8.43, 0.84, 0.63], [3.94, 1.1, 3.93], [9.57, 2.74, 2.16], [1.5, 8.36, 8.47], [8.58, 6.66, 3.1], [9.52, 7.44, 5.92]], "Si": [[0.53, 6.57, 6.01], [5.8, 8.65, 1.39], [8.35, 8.06, 6.81], [0.65, 3.53, 2.25], [3.94, 5.82, 3.96], [6.63, 5.9, 0.33], [7.99, 8.17, 3.15], [4.05, 4.45, 6.4], [1.32, 2.58, 9.92], [5.48, 9.88, 8.87], [5.83, 7.79, 5.38], [1.24, 4.11, 5.03], [6.3, 4.05, 4.49], [1.69, 7.59, 9.92], [8.91, 2.72, 5.69], [8.46, 2.36, 3.28], [1.94, 9.16, 5.39], [4.12, 2.35, 8.38], [7.03, 5.58, 7.31], [9.37, 10.15, 4.94], [2.09, 10.24, 0.43], [10.05, 4.33, 7.68], [8.13, 0.5, 7.5], [9.22, 7.5, 9.85], [10.12, 6.15, 3.23], [3.61, 10.24, 2.94], [9.59, 0.24, 10.06], [4.39, 6.92, 8.63], [2.01, 8.03, 2.62], [3.88, 6.36, 1.12]]}}, "density": {"method": "The volume that VASP's r²SCAN+rVV10 gave after the learned potential's quench.", "known_error": "It was 4% from the measured density (root mean square) in 45 oxide glasses and dense films.", "g_per_cm3": 2.77}, "thermal_conductivity": {"method": "Calculated by the harmonic theory of Allen and Feldman, in r²SCAN+rVV10 without spin, by our plane-wave PAW DFT code. That relaxed the cell's atoms again at its volume, to 0.003 eV/Å, and found its force constants by perturbation theory, at 500 eV and Γ. They were interpolated to 4×4×4 wavevectors, with the long-ranged forces of the Born charges. A mode's diffusivity sums its couplings to the others by the heat flux, and we gave that sum's delta function a Gaussian's standard deviation of 1.8 meV, which is four spacings of the lower half of the modes. The modes have Bose–Einstein statistics, and the structure is frozen at every temperature. Anharmonicity, the long free paths of sound waves, any electrons' heat and a film's interfaces are left out.", "known_error": "It usually reads low, and it failed its check on films. For about 55 bulk oxide glasses at room temperature, it gave a median 0.8 of the measured value, and 0.65 to 1.1 for eight in ten. About a quarter of those were measured as diffusivities, which we multiplied by our own heat capacities. For 19 oxide and nitride films the median was 0.8 too, but that range was 0.5 to 1.6, and it predicted the changes between one laboratory's films no better than assuming none. In–Zn and In–Ga–Zn oxides read 0.45 to 0.75, and no oxide of Hf or Zr could be checked. Other temperatures are nearly unchecked, and the cold values can be much lower still, as Si₃N₄'s was at 100 K.", "cautions": ["Some of these results are doubtful; see the notes after them."], "at_300_k_w_per_m_k": 1.12, "along_x_y_and_z_at_300_k_w_per_m_k": [1.14, 1.05, 1.17], "by_temperature_w_per_m_k": {"100 K": 0.451, "150 K": 0.696, "200 K": 0.879, "250 K": 1.02, "300 K": 1.12, "400 K": 1.26, "500 K": 1.35, "600 K": 1.41}, "notes_on_the_results": {"cautions": ["In this cell, halving or doubling the Gaussian changes the value at 100 K by 11%."]}}, "dielectric_response": {"method": "Perturbation theory in r²SCAN+rVV10 by our DFT code, on a shifted 2×2×2 mesh, with the ions' part from the harmonic modes at Γ. One soft mode can dominate that part in a cell.", "known_error": "These weren't themselves checked against measurements. In 356 oxide cells both constants were a median 2% above those of a method in VASP, whose static constant erred by about 25% against measured oxides. That one was 1.6 to 1.8 times too high for five of nine films with much La or Zr, and only 0.4 to 0.6 of the four highest measured constants, those of Nb₂O₅, SrTa₂O₆, LaLuO₃ and a bismuth borate.", "electronic_dielectric_constant": 3.05, "static_dielectric_constant": 6.01, "mean_born_charges_e": {"B": 2.05, "N": -2.13, "O": -1.81, "Si": 3.33}}, "run_times": ["r²SCAN+rVV10 relaxation, perturbation theory with a field and Allen–Feldman sums in our DFT code (98 atoms): 320 s on 16 vCPUs (AMD EPYC)."]}